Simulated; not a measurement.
{"formula": "Sr2Au9Bi", "space_group": "R-3m", "property": "orbital make-up of the electronic states", "method": {"name": "r²SCAN, with Löwdin's projections of the states", "program": "our DFT code", "known_error": "In our tests on 61 crystals, our DFT code and VASP agreed within 0.05 eV on a centre and 1 point on a share nine times in ten, but another choice of orbitals often changes a share by 10 to 60% of itself, and typically moves a centre by 0.1 eV, or by 0.3 for an early metal's d and 0.7 for a metal's p."}, "notes": ["Our DFT code projects the states on free atoms' orbitals, made orthogonal by Löwdin's method, and our own script averages over energy, so counts and shares are approximate.", "A shell's centre is the mean energy of the middle 80% of its filled states, over all its element's atoms, and its marks are the means around their 10% and 90% points. Its count includes its share of the bonds, so a formally empty shell has one too.", "Energies are from the Fermi level, and states are counted down to −12 eV, or −17 for Bi 6s and Bi 6p. A shell may have gaps between its marks, so its centre is a mean and needn't be a level. Weight in a distant band can pull a mark far out, and the centre too.", "Densities of states are of both spins, and are converged to about 5%, except beside narrow peaks and in dips. Those at the Fermi level are averaged over about 0.1 eV, so beside a steep edge they take in its tail.", "The empty d shell of Sr is projected on for the shares, and not for the counts.", "The d shell of Sr is wide enough to take in part of the neighbours' states, so its weight at the Fermi level can be too high.", "These states are calculated without spin–orbit coupling, which would split Au 5d and Bi 6p."], "caution": "Some of these results are doubtful; see the notes after them.", "values": {"filled_shells": {"Au 5d": {"electrons_per_atom": 9.8, "centre_eV": -4.52, "lower_mark_eV": -6.2, "upper_mark_eV": -2.8}, "Bi 6s": {"electrons_per_atom": 2.0, "centre_eV": -10.79, "lower_mark_eV": -11.3, "upper_mark_eV": -5.9}, "Bi 6p": {"electrons_per_atom": 3.6, "centre_eV": -2.28, "lower_mark_eV": -5.9, "upper_mark_eV": -0.4}}, "states_at_the_fermi_level_per_eV_per_atom": 0.22, "mean_states_per_eV_per_atom_in_ranges_from_the_fermi_level": {"−1.5 to 0 eV": 0.37, "−0.3 to 0 eV": 0.27, "0 to 0.3 eV": 0.29, "0 to 1.5 eV": 0.32}, "shares_at_the_fermi_level_percent": {"Bi 6p": 19, "Sr 4d": 18, "Au 5d": 17, "the rest": 46}, "states_at_the_fermi_level_per_eV_per_atom_of_its_element": {"Sr 4d": 0.24, "Au 5d": 0.049, "Bi 6s": 0.013, "Bi 6p": 0.5}}, "structure": {"cell": {"a": 5.733, "c": 27.411}, "sites": [["Sr", "6c", 0, 0, 0.365], ["Au", "3a", 0, 0, 0], ["Au", "6c", 0, 0, 0.1671], ["Au", "18h", 0.1644, 0.8356, 0.7494], ["Bi", "3b", 0, 0, 0.5]], "relaxed_in": "r²SCAN", "starting_structure": "a calculated one from the Alexandria database"}, "ground_state": {"method": "r²SCAN", "program": "our DFT code", "energy_above_hull_meV_per_atom": 93, "magnetic_order": "none"}, "notes_on_the_results": {"notes": ["Within 1.5 eV of the Fermi level the density of states, per eV and atom and averaged over about 0.1 eV, is highest (0.62) at −1.00 eV. It stays above half of that from −1.38 to −0.73 eV. Within 1.5 eV of the Fermi level it is lowest (0.21) at −0.60 eV.", "The rest of the states lies in shells that aren't named, such as most elements' outer s, or in no orbital, as between the atoms. At the Fermi level it is so large that the named shells are a poor description. Most metals' empty p shells aren't projected on, so their neighbours' counts and shares take in part of that weight."]}, "run_times": {"this_property": ["Our DFT code, r²SCAN single point with density of states, 2 runs (12 atoms, 7×7×7 k-mesh, 14×14×14 k-mesh for the density of states): 44 to 82 s each on 16 vCPUs (Intel Xeon).", "Of these, the runs added for the analysis of the shells (methods run: r²SCAN) used 12 vCPU-minutes.", "Of these, the runs added for the analysis of the Fermi level (methods run: r²SCAN) used 22 vCPU-minutes.", "A calculation may also rest on runs that weren't added for it."]}}